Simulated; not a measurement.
{"formula": "LaOSe", "space_group": "I4/mmm", "property": "refractive index and optical absorption", "method": {"name": "r²SCAN by independent particles, moved to HSE06's gap, without excitons, local fields, phonons or spin–orbit coupling", "program": "dft", "known_error": "In our tests on 54 crystals with direct gaps over 1.2 eV, it missed the refractive index measured below the gap by 3% on average, while Abbe numbers were about a quarter too high, and absorption near the edge was often only half the measured."}, "notes": ["Local fields, which are strong in a molecule or a molecular ion, would lower the index most along its bonds, and can halve the birefringence. r²SCAN misplaces the f levels of La, so the transitions from or to them are unreliable.", "The onsets share the error of HSE06's gap. In our tests on 150 semiconductors to which it gave 1 to 4 eV, HSE06 missed the measured gap by 0.3 eV on average, and was up to about 1 eV too narrow in ionic ones.", "Coordinates of k are in the reciprocal axes of the conventional cell.", "The remaining notes are on the crystal's structure and ground state.", "The gap in r²SCAN is typically 20 to 30% too narrow, by our tests."], "caution": "Some of these results are doubtful; see the notes after them.", "structure": {"cell": {"a": 4.127, "c": 15.758}, "sites": [["La", "4e", 0, 0, 0.172], ["O", "4d", 0, 0.5, 0.25], ["Se", "4e", 0, 0, 0.4249]], "relaxed_in": "r²SCAN", "starting_structure": "a calculated one from the Alexandria database"}, "values": {"refractive_index_at_long_wavelengths": 2.29, "electronic_permittivity": 5.23, "refractive_index_at_589_nm": 2.42, "refractive_index_at_589_nm_by_polarisation": {"across c": 2.33, "along c": 2.58}, "birefringence_at_long_wavelengths": 0.224, "birefringence_at_589_nm": 0.245, "abbe_number": null, "onset_of_direct_absorption_at_1_per_μm_eV": 2.79, "onset_above_band_gap_eV": 0.67, "onset_of_direct_absorption_at_10_per_μm_eV": 3.79, "direct_absorption_at_589_nm_per_μm": 0, "efficiency_of_an_ideal_solar_cell_0.5_μm_thick_by_direct_absorption_percent": 11.5}, "ground_state": {"method": "r²SCAN", "program": "dft", "energy_above_hull_meV_per_atom": 40, "magnetic_order": "none"}, "notes_on_the_results": {"notes": ["Every transition is moved up by 0.70 eV, which makes the least direct gap 2.12 eV, as in HSE06. That is also its band gap.", "The transition across r²SCAN's least direct gap, at the zone-boundary point k = (0, 0, 1), is weak: its Kane energy 2|p|²/m is 0.41 eV, as a mean over polarisations (0.61 across c and 0.00 along c). That is summed over the 2 transitions within about 0.03 eV of the lowest. The first transition at that point whose mean Kane energy is 1 eV or more lies 2.01 eV higher.", "Direct absorption that is under 1 per μm, but can still matter in a thick piece, begins at the least direct gap of 2.12 eV.", "Some polarisation reaches 1 per μm at 2.62 eV, and at 2.94 eV all of them do, a spread of 0.32 eV. By axis, it is first reached at 2.94 eV across c and 2.62 eV along c.", "Up to 9 eV, the mean ε₂, smoothed by 0.1 eV, has peaks of 1.6 at 3.9 eV, 8.2 at 5.2 eV and 8.7 at 7.1 eV.", "The mean index rises by 0.0839 from 656 to 486 nm, for an Abbe number of 16.9, which doesn't count, since the crystal absorbs at or near those wavelengths.", "Sunlight (AM1.5G) offers 12.0 mA/cm² above the band gap of 2.12 eV, of which a film 500 nm thick on a mirror, with no reflection at its front, absorbs 6.9. With only the radiative loss of a perfect absorber with that gap, a film's efficiency would be 11.5%.", "Spin–orbit coupling, which is left out, narrows the least direct gap by 0.16 eV, and may move the onsets by as much. The absorption at 589 nm could then be much stronger.", "The remaining notes are on the crystal's structure and ground state.", "Another structure of this formula, one built by analogy with a form of LaOS, in space group Cmce, lies 11 meV per atom below the crystal."]}, "run_times": {"this_property": ["HSE06 single point with band energies (6 atoms, 147 k-points, bands at 4 k-points): 13 s on 16 vCPUs (Intel Xeon).", "r²SCAN single point with independent-particle optics (6 atoms, 147 k-points, 83 bands, k·p interpolation between the k-points): 18 s on 4 vCPUs (AMD EPYC).", "r²SCAN single point with independent-particle optics (6 atoms, 147 k-points, 1 k-point for the optics, 34 empty bands): 5 s on 4 vCPUs (AMD EPYC).", "Together these used 5.0 vCPU-minutes."]}}